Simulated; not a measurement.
{"formula": "Sc2Ni3", "space_group": "Immm", "property": "optical response and colour of a metal", "method": {"name": "r²SCAN", "program": "dft", "known_error": "In our tests on 21 metals, its reflectance near 633 nm missed the measured one by 4 percentage points in the median, but by 19 to 28 in copper, TiN and AuAl₂, and in an earlier test by 38 in VN."}, "notes": ["The spectrum is that of independent particles, without local fields or spin–orbit coupling. The free electrons' damping isn't calculated, but taken as 0.1 eV. The transitions between bands are smeared by 0.1 eV, and their lifetimes, which would smooth peaks and dips, are left out.", "A reflectance is a flat surface's at normal incidence, and the colour is that of its mirror reflection in daylight. They and ε are means over polarisations. The film is free-standing and has that mean ε, and the sunlight is AM1.5G. The sphere is far smaller than the wavelength, and a value for a range is a mean over photon energy.", "The lowest plasmon is taken as the first energy at which ε₁ rises through zero with an ε₂ under 2, or under 5 if that zero is sharp. The strongest peak of energy loss can lie far higher. Over 8 eV ε₁ often grazes zero, so the plasmon can be many eV wide, and another zero could have counted. Its energy hasn't been tested against measurement."], "caution": "The crystal's structure or ground state is in some doubt; see the notes after the results.", "structure": {"cell": {"a": 4.009, "b": 4.948, "c": 7.507}, "sites": [["Sc", "4i", 0, 0, 0.2983], ["Ni", "2b", 0, 0.5, 0.5], ["Ni", "4g", 0, 0.2632, 0]], "relaxed_in": "r²SCAN", "starting_structure": "a calculated one from the Alexandria database"}, "values": {"unscreened_plasma_energy_of_free_electrons_eV": 3.72, "least_unscreened_plasma_energy_over_polarisations_eV": 2.97, "polarisation_of_plasmon_and_onset": "along a", "lowest_plasmon_eV": 11.05, "interband_onset_eV": null, "reflectance_percent": {"450 nm": 55, "550 nm": 56, "633 nm": 59, "650 nm": 59}, "permittivity_at_633_nm": {"ε1": -3.2, "ε2": 23}, "interband_ε2": {"0.5 eV": 53, "0.75 eV": 36, "1 eV": 28, "1.25 eV": 29, "1.5 eV": 30, "2 eV": 23, "3 eV": 14, "5 eV": 6.9}, "plasmonic_quality_−ε1/ε2_at_633_nm": 0.14, "colour_CIELAB": {"L*": 80, "a*": 2, "b*": 2, "C*": 3}, "sunlight_absorbed_by_an_opaque_piece_percent": 41, "daylight_through_a_10_nm_film_percent": 23, "width_of_hyperbolic_range_eV": 0.0, "absorption_of_a_small_sphere_in_water_um2_per_um3": {"400 to 700 nm": 15, "700 to 1350 nm": 4.7}, "mean_interband_ε2_from_800_to_2500_nm": 33}, "ground_state": {"method": "r²SCAN", "program": "dft", "energy_above_hull_meV_per_atom": 56, "magnetic_order": "none"}, "notes_on_the_results": {"notes": ["The free electrons' plasma energy is 3.72 eV (4.3 along a, 3.0 along b and 3.8 along c). The plasmon is given for light polarised along a, where the crystal conducts best. That polarisation's ε₁ first rises through zero at 1.18 eV, but with an ε₂ of 28 that is too damped to count as a plasmon. The lowest zero that is sharp, or has little loss, is the plasmon at 11.05 eV.", "For light polarised along a, the ε₂ of the transitions between bands is already over 1 at 0.3 eV, the lowest energy that is looked at, so no onset is given. A clear window, in which it stays under 1 just above the plasmon, is looked for only where the plasmon lies under 5 eV.", "At 633 nm, by axis, ε is −7.6 + 17i along a, −4.0 + 34i along b and 1.9 + 18i along c. Depending on the polarisation, it reflects 61% along a, 64% along b and 51% along c, a contrast of 13 points.", "The absorption of a small sphere of it in water has no strong, clear peak between 0.5 and 5 eV, but rises to 81 μm² per μm³ by 5 eV. The sphere's plasmon needs ε₁ near −3.5 and a small ε₂.", "From 1.33 eV to 2.81 eV, ε₁ is negative for one polarisation and positive for another, and that is the widest of several such stretches. But to count as hyperbolic it has to be larger in size than ε₂ in both, and no such range is 0.05 eV wide. Within that stretch it comes nearest at 2.48 eV, where ε is −1.8 + 14i along a, −7.7 + 17i along b and 5.5 + 18i along c.", "The remaining notes are on the crystal's structure and ground state.", "Another structure of this formula, one from Alexandria in space group Cmce, lies 5 meV per atom below the crystal."]}, "run_times": {"this_property": ["r²SCAN single point with independent-particle optics (5 atoms, 864 k-points, 432-point k-mesh for the optics, 88 bands, k·p interpolation between the k-points): 82 s on 4 vCPUs (Intel Xeon)."]}}